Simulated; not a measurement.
{"formula": "ScNbCo2Sb2", "space_group": "Pmn2_1", "property": "infrared spectrum", "method": {"name": "r²SCAN, from the harmonic vibrations at Γ and the Born charges", "program": "dft", "known_error": "In our tests of r²SCAN on 200 measured infrared and Raman lines of 41 crystals, half of the frequencies were within 1.6% and nine in ten within 7%, soft ones worst, but no intensity was compared with a measurement."}, "notes": ["By symmetry, the optical modes are 6A2, seen in Raman spectra alone; and 11A1 + 5B1 + 11B2, seen in both Raman and infrared spectra.", "Only a few kinds of bond are examined in naming a mode's motion, so it may also stretch others.", "The lines are at their harmonic, transverse frequencies. Stability away from Γ wasn't calculated. Intensities are areas, averaged over directions and for a mole of the formula as it's written. A relative one has the largest as 100, and is null where symmetry forbids the line. Brackets give the direction of the field that is absorbed. Only the main shares of the kinetic energy are given.", "The values leave out spin–orbit coupling.", "The remaining notes are on the crystal's structure and ground state.", "r²SCAN puts the magnetic metals Cr, Fe and Co too low in energy beside many of their compounds, so one that has been made can seem unstable, most of all where that element is among its competing phases."], "caution": "Some of these results are doubtful; see the notes after them.", "structure": {"cell": {"a": 4.23, "b": 8.453, "c": 5.98}, "sites": [["Sc", "2a", 0, 0.1239, 0], ["Nb", "2a", 0, 0.6253, 0.0172], ["Co", "2a", 0, 0.3851, 0.2729], ["Co", "2a", 0, 0.86, 0.2432], ["Sb", "2a", 0, 0.123, 0.4998], ["Sb", "2a", 0, 0.6274, 0.5187]], "relaxed_in": "r²SCAN", "starting_structure": "a calculated one from the Open Quantum Materials Database"}, "values": {"infrared_active_lines": 27, "strongest_line_cm-1": 255, "its_intensity_km_per_mol": 775, "total_intensity_km_per_mol": 3569, "highest_polar_longitudinal_frequency_cm-1": 313, "lines": [{"frequency_cm-1": 99, "symmetry": "B2 (∥ b)", "relative_intensity": 1, "raman_active": true, "kinetic_energy": "Sb 66%, Sc 19%"}, {"frequency_cm-1": 105, "symmetry": "A1 (∥ c)", "relative_intensity": 0, "raman_active": true, "kinetic_energy": "Sb 65%"}, {"frequency_cm-1": 112, "symmetry": "B2 (∥ b)", "relative_intensity": 0, "raman_active": true, "kinetic_energy": "Sb 63%, Nb 30%"}, {"frequency_cm-1": 112, "symmetry": "A2", "relative_intensity": null, "raman_active": true, "kinetic_energy": "Sb 69%"}, {"frequency_cm-1": 116, "symmetry": "A1 (∥ c)", "relative_intensity": 0, "raman_active": true, "kinetic_energy": "Sb 72%"}, {"frequency_cm-1": 131, "symmetry": "A2", "relative_intensity": null, "raman_active": true, "kinetic_energy": "Sb 60%, Co 29%"}, {"frequency_cm-1": 131, "symmetry": "B1 (∥ a)", "relative_intensity": 0, "raman_active": true, "kinetic_energy": "Sb 65%, Co 30%"}, {"frequency_cm-1": 162, "symmetry": "A1 (∥ c)", "relative_intensity": 2, "raman_active": true, "kinetic_energy": "Sb 87%"}, {"frequency_cm-1": 162, "symmetry": "B2 (∥ b)", "relative_intensity": 0, "raman_active": true, "kinetic_energy": "Sb 91%"}, {"frequency_cm-1": 176, "symmetry": "B1 (∥ a)", "relative_intensity": 0, "raman_active": true, "kinetic_energy": "Nb 54%, Sb 31%"}, {"frequency_cm-1": 184, "symmetry": "A2", "relative_intensity": null, "raman_active": true, "kinetic_energy": "Nb 49%, Sb 28%"}, {"frequency_cm-1": 185, "symmetry": "A1 (∥ c)", "relative_intensity": 3, "raman_active": true, "kinetic_energy": "Co 50%, Nb 40%"}, {"frequency_cm-1": 199, "symmetry": "B2 (∥ b)", "relative_intensity": 26, "raman_active": true, "kinetic_energy": "Co 55%, Sb 35%", "motion": "stretches Co–Sb"}, {"frequency_cm-1": 206, "symmetry": "B2 (∥ b)", "relative_intensity": 0, "raman_active": true, "kinetic_energy": "Nb 54%, Co 23%"}, {"frequency_cm-1": 207, "symmetry": "A2", "relative_intensity": null, "raman_active": true, "kinetic_energy": "Co 82%", "motion": "stretches Co–Sb"}, {"frequency_cm-1": 210, "symmetry": "A1 (∥ c)", "relative_intensity": 5, "raman_active": true, "kinetic_energy": "Sb 44%, Nb 41%"}, {"frequency_cm-1": 218, "symmetry": "A1 (∥ c)", "relative_intensity": 3, "raman_active": true, "kinetic_energy": "Co 76%", "motion": "stretches Co–Sb"}, {"frequency_cm-1": 227, "symmetry": "B1 (∥ a)", "relative_intensity": 2, "raman_active": true, "kinetic_energy": "Co 44%, Sb 33%", "motion": "stretches Co–Sb"}, {"frequency_cm-1": 234, "symmetry": "A2", "relative_intensity": null, "raman_active": true, "kinetic_energy": "Co 51%, Nb 25%, Sb 21%", "motion": "stretches Co–Sb"}, {"frequency_cm-1": 236, "symmetry": "A1 (∥ c)", "relative_intensity": 19, "raman_active": true, "kinetic_energy": "Co 64%, Sb 20%", "motion": "stretches Co–Sb"}, {"frequency_cm-1": 236, "symmetry": "B1 (∥ a)", "relative_intensity": 83, "raman_active": true, "kinetic_energy": "Co 60%, Sb 19%", "motion": "stretches Co–Sb"}, {"frequency_cm-1": 238, "symmetry": "B2 (∥ b)", "relative_intensity": 0, "raman_active": true, "kinetic_energy": "Co 40%, Sb 30%, Sc 22%", "motion": "stretches Co–Sb"}, {"frequency_cm-1": 243, "symmetry": "B2 (∥ b)", "relative_intensity": 8, "raman_active": true, "kinetic_energy": "Nb 45%, Co 35%"}, {"frequency_cm-1": 252, "symmetry": "A1 (∥ c)", "relative_intensity": 49, "raman_active": true, "kinetic_energy": "Co 51%, Sc 25%", "motion": "stretches Co–Sb"}, {"frequency_cm-1": 255, "symmetry": "A1 (∥ c)", "relative_intensity": 55, "raman_active": true, "kinetic_energy": "Co 30%, Nb 28%, Sc 28%"}, {"frequency_cm-1": 255, "symmetry": "B2 (∥ b)", "relative_intensity": 100, "raman_active": true, "kinetic_energy": "Co 48%, Sc 45%"}, {"frequency_cm-1": 261, "symmetry": "A1 (∥ c)", "relative_intensity": 18, "raman_active": true, "kinetic_energy": "Sc 72%, Sb 16%"}, {"frequency_cm-1": 263, "symmetry": "B1 (∥ a)", "relative_intensity": 68, "raman_active": true, "kinetic_energy": "Sc 59%, Co 37%"}, {"frequency_cm-1": 266, "symmetry": "B2 (∥ b)", "relative_intensity": 0, "raman_active": true, "kinetic_energy": "Co 80%", "motion": "stretches Co–Sb"}, {"frequency_cm-1": 266, "symmetry": "A2", "relative_intensity": null, "raman_active": true, "kinetic_energy": "Sc 62%, Co 19%, Sb 18%"}, {"frequency_cm-1": 274, "symmetry": "B2 (∥ b)", "relative_intensity": 4, "raman_active": true, "kinetic_energy": "Sc 55%, Sb 23%, Co 19%"}, {"frequency_cm-1": 284, "symmetry": "A1 (∥ c)", "relative_intensity": 1, "raman_active": true, "kinetic_energy": "Co 56%, Sc 21%", "motion": "stretches Co–Sb"}, {"frequency_cm-1": 290, "symmetry": "B2 (∥ b)", "relative_intensity": 14, "raman_active": true, "kinetic_energy": "Co 58%, Sc 17%", "motion": "stretches Co–Sb"}]}, "ground_state": {"method": "r²SCAN", "program": "dft", "energy_above_hull_meV_per_atom": 10, "magnetic_order": "none"}, "notes_on_the_results": {"notes": ["The second strongest line, at 236 cm⁻¹, is 83% as strong as the strongest, so a small error could make them change places.", "The Born charges, as means over directions and each element's atoms, are 2.64 for Sc, 3.40 for Nb, −5.03 for Co and 2.01 for Sb. A line's dipole needn't follow from the mean Born charges, since their principal values run from 1.65 to 2.48 for Sb.", "The remaining notes are on the crystal's structure and ground state.", "The crystal lies 10 meV per atom above another structure of this formula, one from our own calculations in space group I-42d.", "Without spin–orbit coupling, a narrow gap in r²SCAN of a compound of Sb, Te, Hg or Tl can be too wide as well as too narrow."]}, "run_times": {"this_property": ["r²SCAN DFPT Γ-point phonons, permittivity and Born charges with their ground state (12 atoms, 108 k-points, further k-points of its own for the field's response): 1.8 min on 16 vCPUs (Intel Xeon)."]}}